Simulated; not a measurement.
{"formula": "Y11Ir4Zn9", "space_group": "Cmmm", "property": "relaxed structure and formation energy", "method": {"name": "r²SCAN", "program": "our DFT code", "known_error": "On alloys and other crystals with few anions or none in our tests, it missed measured formation enthalpies by 0.05 eV per atom and volumes by 1.5% on average. Its competing phases and elements may have used any of our builds. Put on one zero, their energies agreed within 0.13 meV per atom in nine of ten, but about one magnetic run in fifty ended in another state."}, "notes": ["The values with spin–orbit coupling rest on a further run, with no atom moved. All the others leave it out. In our tests on six compounds, our DFT code and VASP differed by 0.01 eV per atom on average in the coupling's effect on the formation energy.", "The hull is built from a list of measured and predicted phases of these elements, in the same method. Most of those were relaxed by a learned potential and then loosely by DFT, which in a few left the potential's cell as it was.", "In our tests the cohesive energies of 22 transition metals missed by 0.4 eV per atom on average, and a compound carries its elements' errors in proportion.", "The states at the Fermi level are averaged over about 0.1 eV.", "A label such as Y1 counts that element's sites, in the structure's order.", "The formation energy is relative to hcp Y (ferromagnetic in r²SCAN, unlike the real metal; the moments lower that metal by about 40 meV per Y atom), fcc Ir and hcp Zn.", "Our list of phases has no other structure of this formula, so none was compared."], "values": {"formation_energy_eV_per_atom": -0.557, "energy_above_hull_meV_per_atom": 64, "cohesive_energy_eV_per_atom": 4.18, "band_gap_eV": 0.0, "states_at_fermi_level_per_eV_per_atom": 0.51, "unenhanced_sommerfeld_coefficient_mJ_per_K2_per_mol_of_atoms": 1.21, "density_g_per_cm3": 7.47, "volume_Å3_per_atom": 21.63, "magnetic_order": "none", "formation_energy_with_spin_orbit_eV_per_atom": -0.546, "band_gap_with_spin_orbit_eV": 0.0, "states_at_fermi_level_with_spin_orbit_per_eV_per_atom": 0.52, "dimensions_of_bonding": 3, "is_polar": false, "nearest_neighbours_Å": {"Ir–Zn": 2.73, "Y–Ir": 2.83, "Zn–Zn": 2.9, "Y–Zn": 3.02}, "neighbours": {"Y1": "8 Zn at 3.03 Å and 2 Y at 3.51 Å", "Y2": "4 Ir at 2.84 Å, 4 Zn at 3.15 Å and 2 Y at 3.45 Å", "Y3": "8 Zn (4 at 3.02 and 4 at 3.26 Å) and 3 Y (2 at 3.40 and 1 at 3.51 Å)", "Y4": "4 Ir at 2.84 Å, 6 Zn (4 at 3.12 and 2 at 3.31 Å) and 2 Y at 3.52 Å", "Y5": "2 Ir at 2.83 Å, 6 Zn (2 at 3.06, 2 at 3.07 and 2 at 3.34 Å) and 4 Y at 3.35 to 3.52 Å", "Ir": "3 Zn (1 at 2.73, 1 at 2.95 and 1 at 3.07 Å) and 6 Y (2 at 2.83 and 4 at 2.84 Å)", "Zn1": "4 Ir at 2.73 Å and 4 Y at 3.31 Å", "Zn2 and Zn3": "1 Zn at 2.90 to 3.10 Å, 1 Ir at 2.95 to 3.07 Å and 8 Y at 3.02 to 3.34 Å"}, "shortest_distances_of_other_pairs_Å": {"Ir–Ir": 3.71}, "lowest_mixture_of_other_formulas": [{"formula": "YZn2", "space_group": "Imma", "share_of_atoms": 0.557, "formation_energy_eV_per_atom": -0.453, "structure_is_by_analogy": true}, {"formula": "Y5Ir3", "space_group": "P4/ncc", "share_of_atoms": 0.424, "formation_energy_eV_per_atom": -0.832, "structure_is_from": "the Materials Project"}, {"formula": "Y2Ir2Zn", "space_group": "Immm", "share_of_atoms": 0.019, "formation_energy_eV_per_atom": -0.843, "structure_is_from": "OQMD"}], "energy_above_that_mixture_meV_per_atom": 64}, "structure": {"cell": {"a": 13.72, "b": 20.371, "c": 3.714}, "sites": [["Y", "2a", 0, 0, 0], ["Y", "4g", 0.2809, 0, 0], ["Y", "4i", 0, 0.1722, 0], ["Y", "4i", 0, 0.3656, 0], ["Y", "8p", 0.248, 0.1679, 0], ["Ir", "8q", 0.1439, 0.4077, 0.5], ["Zn", "2c", 0.5, 0, 0.5], ["Zn", "8q", 0.1056, 0.265, 0.5], ["Zn", "8q", 0.1335, 0.0761, 0.5]], "relaxed_in": "r²SCAN", "before_relaxation": {"source": "a guess, made by putting other elements into a known structure and scaling its cell", "space_group": "Cmmm", "cell": {"a": 13.794, "b": 20.628, "c": 3.659}, "sites": [["Y", "2a", 0, 0, 0], ["Y", "4g", 0.2947, 0, 0], ["Y", "4i", 0, 0.169, 0], ["Y", "4i", 0, 0.3691, 0], ["Y", "8p", 0.2489, 0.1671, 0], ["Ir", "8q", 0.1436, 0.4051, 0.5], ["Zn", "2c", 0.5, 0, 0.5], ["Zn", "8q", 0.1046, 0.2657, 0.5], ["Zn", "8q", 0.1418, 0.0729, 0.5]]}}, "notes_on_the_results": {"notes": ["DFT reaches this structure both by itself and after a learned potential has taken the relaxation's first steps. No distortion of lower symmetry was looked for, except any that an order of spins or orbitals brings, so the crystal may be unstable against one.", "No lower state came from starting with parallel or opposed spins."]}, "run_times": {"relaxation_and_ground_state": ["The learned potential PET-MAD, first guess at the structure, which DFT may not use (24 atoms): 10 s on 4 vCPUs (AMD EPYC).", "Our DFT code, r²SCAN single point, 3 runs (24 atoms): from 49 s (64 k-points, light settings) to 1.9 min (24 k-points, spin-polarised) on 4 vCPUs (Intel Xeon), summing to 4.3 min.", "Our DFT code, r²SCAN single point, 12 runs: from 14 s (24 atoms, 90 k-points, light settings) to 1.8 min (48 atoms, 48 k-points, spin-polarised, light settings) on 16 vCPUs (Intel Xeon), summing to 8.2 min.", "Our DFT code, r²SCAN relaxation, 2 runs (24 atoms): 17 s (40 k-points, 5 steps) and 44 s (90 k-points, 6 steps) on 16 vCPUs (Intel Xeon).", "Our DFT code, r²SCAN single point with band energies (24 atoms, 108 k-points, bands at 104 k-points): 54 s on 16 vCPUs (Intel Xeon).", "Our DFT code, r²SCAN single point with density of states (24 atoms, 64 k-points, 512-point k-mesh for the density of states): 43 s on 16 vCPUs (Intel Xeon).", "Our DFT code, r²SCAN+SOC single point with density of states (24 atoms, 64 k-points, 512-point k-mesh for the density of states): 2.5 min on 16 vCPUs (Intel Xeon).", "Together these used 3.9 vCPU-hours."]}}